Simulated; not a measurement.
{"formula": "AgP15", "space_group": "P-1", "property": "point defect", "of": {"defect": "N on P's site", "site": ["P", "2i", 0.3667, 0.5488, 0.6286]}, "method": {"name": "r²SCAN+rVV10 supercell at one k-point, searched from several starting structures in PBEsol, corrected for its size, and set against HSE06's band edges", "program": "VASP 6.6.1, with our DFT code for the band edges and the permittivity, and pydefect 0.10.1 for the correction", "known_error": "This sort of defect wasn't checked systematically, but donors' levels deeper than 0.1 eV were 0.4 eV from measured ones on average, and anion vacancies' 0.6 eV; formation energies were 0.5 eV off for Schottky and Frenkel pairs, nearly all in halides, and a like calculation of neutral oxygen vacancies was 0.8 eV off."}, "notes": ["N₂ is taken as no richer than at 1000 K and 1 bar, and all else is at 0 K.", "An electron that might trap itself beside it wasn't sought. Only the nearest neighbours are listed, so longer bonds may be left out.", "The remaining notes are on the crystal's structure and ground state.", "The gap in r²SCAN+rVV10 is typically 20 to 30% too narrow, by our tests."], "caution": "Some of these results are doubtful; see the notes after them.", "structure": {"cell": {"a": 6.986, "b": 8.995, "c": 11.19, "alpha": 100.17, "beta": 99.12, "gamma": 106.04}, "sites": [["Ag", "2i", 0.1678, 0.2754, 0.5006], ["P", "2i", 0.0398, 0.8372, 0.3475], ["P", "2i", 0.0568, 0.4525, 0.2275], ["P", "2i", 0.1099, 0.2362, 0.8538], ["P", "2i", 0.1206, 0.6519, 0.6434], ["P", "2i", 0.1682, 0.8271, 0.0722], ["P", "2i", 0.1813, 0.4949, 0.9027], ["P", "2i", 0.1966, 0.0773, 0.1479], ["P", "2i", 0.2446, 0.6856, 0.3464], ["P", "2i", 0.2684, 0.0797, 0.3506], ["P", "2i", 0.2797, 0.8825, 0.7758], ["P", "2i", 0.3667, 0.5488, 0.6286], ["P", "2i", 0.4111, 0.7758, 0.21], ["P", "2i", 0.459, 0.5674, 0.8262], ["P", "2i", 0.449, 0.9979, 0.651], ["P", "2i", 0.4857, 0.177, 0.095]], "relaxed_in": "r²SCAN+rVV10", "starting_structure": "a calculated one from the Materials Project"}, "values": {"host_band_gap_eV": 1.65, "stable_charges": [0], "transition_levels": [], "formation_energy_with_fermi_level_at_valence_band_top_eV": {"0": 1.18}, "formation_energy_with_fermi_level_in_mid_gap_eV": 1.18, "growth_for_these_energies": {"favours_the_defect": "most", "chemical_potentials_from_elements_at_0_K_eV": {"N": -1.03, "P": 0.0}, "in_equilibrium_with": ["the phases into which the crystal would decompose, in its place", "N₂ gas at 1000 K and 1 bar", "solid Ag₃P₁₁ from the Materials Project"]}}, "ground_state": {"method": "r²SCAN+rVV10", "program": "our DFT code", "energy_above_hull_meV_per_atom": 6, "magnetic_order": "none"}, "notes_on_the_results": {"notes": ["Charges from +2 to −2 were calculated, in a supercell of 64 atoms whose images lie 9.7 Å apart. There, at one k-point, VASP relaxed 17 defect structures with PBEsol, and then, with r²SCAN+rVV10, the best at each charge that the defect held. A relaxation stops, often at its first step in the second functional, once it is predicted to gain under 4 meV more in the first or 8 meV in the second, and that gain is counted. One that runs out of steps may have up to 50 meV left. The size correction (after Kumagai and Oba) uses a static permittivity of 8.7 to 13.1 by axis. Of three sites it is on the one that is lowest at a charge of 0, by 0.46 and 0.56 eV in PBEsol. Its other charges were started only there, and on another site its levels may differ. Of the 15 sites that P has, only three were calculated.", "Aligned by the mean electrostatic potential, HSE06's valence-band top lies 0.28 eV below r²SCAN+rVV10's, and its conduction-band bottom 0.21 eV above r²SCAN+rVV10's, whose gap is 1.16 eV with the supercell's settings. Unless it is said below, a deep level stays put while those edges move, so its depth changes by that edge's shift.", "The defect is neutral at every Fermi level, with no level in the gap.", "At a charge of 0, it has 2 P at 1.67 Å and 1 Ag at 2.39 Å, where P had 2 P at 2.17 Å and 1 Ag at 2.50 Å, and lies 0.5 Å off the site.", "These energies put the crystal 6 meV per atom above its competing phases, which is within the functional's error, so the chemical potentials are those at which those phases coexist.", "With the Fermi level at the valence-band top, the formation energy is 2.67 eV at a charge of +2 and 2.80 eV at +1. By these runs those charges are never stable, and in a larger cell the defect may not keep them."]}, "run_times": {"this_property": ["Our DFT code, r²SCAN single point (32 atoms, 18 k-points): 18 s on 4 vCPUs (Intel Xeon 6975P-C).", "Our DFT code, r²SCAN single point (32 atoms, 72 k-points): 4 s on one H100 GPU.", "Our DFT code, r²SCAN single point with band energies, 3 runs (32 atoms, 18 k-points): from 4 s (bands at 30 k-points) to 5 s (bands at 82 k-points) on one H100 GPU, summing to 14 s.", "Our DFT code, r²SCAN single point with band energies (32 atoms, 18 k-points, bands at 15 k-points): 47 s on 4 vCPUs (Intel Xeon 6975P-C).", "Our DFT code, r²SCAN single point with band energies, 2 runs (32 atoms): 8 s (18 k-points, bands at 15 k-points) and 19 s (30 k-points, bands at 4 k-points) on 16 vCPUs.", "Our DFT code, HSE06 single point with band energies (32 atoms, 18 k-points, bands at 4 k-points): 8.5 min on 32 vCPUs (Intel Xeon).", "Our DFT code, r²SCAN DFPT Γ-point phonons, permittivity and Born charges with their ground state (32 atoms, 48 k-points, 480-point k-mesh for the field's response in a reduced basis): 62 min on 32 vCPUs (AMD EPYC).", "pydefect, finite-size charge corrections, 15 runs: 2 to 4 s each on 4 vCPUs (Intel Xeon), summing to 41 s.", "Its runs, timed or not, include those on the perfect crystal, and any on an element, but not those behind its hull of competing phases."]}}